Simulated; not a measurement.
{"formula": "BiIrCl6", "space_group": "C2", "property": "spin–orbit splittings at the band edges", "method": {"name": "r²SCAN with spin–orbit coupling", "program": "dft", "known_error": "In our tests on 11 semiconductors with no atom heavier than tellurium, r²SCAN's split-off energies were typically 5% under the measured ones (in Carrier and Wei, arXiv:cond-mat/0403409), while its gaps are usually too narrow, and its spin splittings have had only one test against measurement (Sakano et al., arXiv:1205.3005)."}, "notes": ["The bands, and so the gap, were made self-consistent with spin–orbit coupling, with no atom moved.", "Coordinates of k are in the reciprocal axes of the conventional cell.", "The remaining notes are on the crystal's structure and ground state.", "Without spin–orbit coupling, the gap in r²SCAN+rVV10 of a compound of Pb, Bi or Po can be far wider than the real one, as it is in PbTe and Bi₂Te₃.", "With spin–orbit coupling a gap in r²SCAN+rVV10 is usually too narrow, so it needn't be nearer the real one than the gap without."], "structure": {"cell": {"a": 6.519, "b": 11.321, "c": 6.152, "beta": 110.72}, "sites": [["Bi", "2a", 0, 0, 0], ["Ir", "2a", 0, 0.3318, 0], ["Cl", "4c", 0.2179, 0.3291, 0.7655], ["Cl", "4c", 0.2236, 0.4785, 0.2448], ["Cl", "4c", 0.2278, 0.1879, 0.2484]], "relaxed_in": "r²SCAN+rVV10", "starting_structure": "a calculated one from the Open Quantum Materials Database"}, "values": {"r²SCAN_gap_without_the_coupling_eV": 1.96, "r²SCAN_gap_with_the_coupling_eV": 1.58, "valence_top_at": "near k = (0.54, 0, 0)", "conduction_bottom_at": "near k = (0.42, 0, −0.46)", "valence_spin_splitting_meV": 360, "conduction_spin_splitting_meV": 130}, "ground_state": {"method": "r²SCAN+rVV10", "program": "dft", "energy_above_hull_meV_per_atom": 40, "magnetic_order": "none"}, "notes_on_the_results": {"notes": ["Without the coupling, neither edge is a threefold level that lies clear of the other bands, so no split-off energy is given.", "Spins at the valence edge: the band's two branches lie 356 meV apart, with their spins along [2 0 3]. The edge is a valley away from the k-points at which time reversal makes them meet, so it has no linear coefficient. Of such points the band comes nearest to the edge at the zone-boundary point k = (0, 0, 0.5), 118 meV lower, near which its branches part by 2αk, with α of 0.85 eV Å along [0 1 0], 0.77 along [1 0 0], and next to nothing at right angles to both.", "Spins at the conduction edge: the band's two branches lie 126 meV apart, with their spins along [3 0 1]. The edge is a valley away from the k-points at which time reversal makes them meet, so it has no linear coefficient. Of such points the band comes nearest to the edge at the zone-boundary point k = (0, 1, 0.5), 45 meV higher, near which its branches part by 2αk, with α of 0.15 eV Å along [3 0 −1] and under 0.05 across it."]}, "run_times": {"this_property": ["r²SCAN single point, 2 runs (8 atoms): 19 s (40 k-points) and 32 s (192 k-points) on 4 vCPUs (Intel Xeon).", "r²SCAN single point with band energies, 3 runs (8 atoms, 40 k-points): from 15 s (bands at 25 k-points) to 39 s (bands at 112 k-points) on 4 vCPUs (Intel Xeon), summing to 77 s.", "r²SCAN+SOC single point with band energies (8 atoms, 40 k-points, with a search for the band edges over many further k-points): 36 s on 16 vCPUs (Intel Xeon).", "Together these used 18 vCPU-minutes."]}}